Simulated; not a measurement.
{"step": "PtF6* + H* → PtF5* + HF*", "face": "Pt(111)", "about": "Part of a network of reactions for the thermal atomic layer deposition of Pt on itself. The slab was cut from the crystal at rev-vdW-DF2's lattice (a = 3.954 Å), and is 6.8 Å thick, with its lowest 50% of atoms held. In rev-vdW-DF2's tests of this slab with Cl, CO and an adatom, a finer k-mesh than the energies' moved an energy of adsorption by up to 0.02 eV (1.5%), a wider cell (where the site was the same) by 0.03 eV (1.7%), and more held layers by 0.04 eV (2.7%), where the percentages are of those energies' mean size.", "method": "Plane-wave PAW DFT in our DFT code. rev-vdW-DF2 made the structures and vibrations, from starts that learned potentials proposed, and r²SCAN+rVV10, optB88-vdW and RPBE are single points on those structures. optB88-vdW is close kin to rev-vdW-DF2, so their agreement shows little, and RPBE has no dispersion, so it binds large fragments too weakly. A star marks what is adsorbed. Each fragment is alone in its cell on a clean face, where a film that grows is crowded and rough. Energies are electronic, with no zero-point energy unless they say so. The slab is Pt76, with its lowest 38 atoms held, in a cell of 1.29 nm² by 25 Å, with a dipole correction. Its k-mesh is 2×2 shifted for structures and 3×3 shifted for energies, which are extrapolated from a Gaussian smearing of 0.2 eV. Each energy had a search for lower electronic states. rev-vdW-DF2's also tested for a magnet, and the other methods have spin only where it found one. Wavenumbers are with the slab held still, so by the reduced mass the stretch of a bond to one of its atoms is too low, by up to about half where that atom is much the lighter. Reactants and products are each at their lowest found, and apart, from runs that aren't among those timed here. For a metal complex that any cycle doses, a whole silane, H2, O2, O3 and N2O, that is only among the forms in which it lands from the gas. Atoms count as bonded within 1.22 times the sum of their covalent radii plus 0.1 Å, and hollows of different stacking aren't told apart.", "search": "The learned potential PET-MAD began 36 scans and 80 guesses with the bonds half made, and refined the lowest. Another learned potential climbed from 32 copies of the lowest tops. DFT tried 2 of the lowest paths, and a lower one may exist. Moves between sites and conformers are taken to be faster than the step. One calculator jumped between all these structures, which is the likely cause of any warning on its trajectory's energy.", "known_errors": ["Against 15 barriers of small molecules on Ru, Rh, Ir and NiAl, derived from measurements (three are those of functionals that match molecular beams, one of them RPBE), the mean absolute error was 0.41 eV (46% of the mean size) in rev-vdW-DF2, 0.50 (55%) in r²SCAN+rVV10, 0.35 (39%) in optB88-vdW and 0.16 (18%) in RPBE. On average rev-vdW-DF2 put the 7 from the gas 0.56 eV (77%) too low, the 5 splittings on the surface 0.29 eV (31%) too low and the 3 recombinations 0.28 eV (22%) too high. In rev-vdW-DF2, 29 differences between them of over 0.2 eV (0.87 on average) were 58% off, and 86% had the right sign. So rev-vdW-DF2 missed our pass mark (0.2 eV and 25%, with differences under 50% off and 85% right in sign). RPBE met it. Trends between faces are barely tested. No measured case had a halogen, a precursor or a large ligand, or was on Mo or a silicide.", "In all 26 whole reactions that were checked against tabulated enthalpies (of metal halides, carbonyls and RuO₄), all four methods put the way from the gaseous precursor to the film too far uphill, by a mean 1.6 to 1.9 eV a molecule (47% to 57% of the mean size). Their spread doesn't show this error, and how it's shared among the steps is unknown.", "A random 162 steps were searched again on PET-MAD alone, about three times as hard and from another seed. In rev-vdW-DF2 its top was over 0.1 eV lower (about 14% of a typical barrier) in 24, and that much higher in 11. Only 10 of the lower ones were converged saddles that lead to the products, and those were at most 0.5 eV lower.", "As a test of the program alone, VASP made r²SCAN+rVV10 single points on the same structures for 1099 steps of smaller fragments without spin. Its barriers differed from our DFT code's by a mean 0.004 eV (0.6% of their mean size), and by at most 0.03."], "outcome": "On the lowest proposed path DFT couldn't converge this step's saddle, so the barrier is only an estimate, which may be too high or too low. The top is no stationary point: DFT relaxed it with its reacting coordinates held where PET-MAD's path was highest, and with springs on any other bond within the adsorbate that was about to part. ", "reaction_energy_eV": {"rev-vdW-DF2": -0.76, "r²SCAN+rVV10": -0.64, "optB88-vdW": -0.78, "RPBE": -0.73, "range": "0.14 eV, 19% of their mean size (0.14 eV without RPBE)", "signs": "agree"}, "in_rev-vdW-DF2": {"apart": {"PtF6*": "F to 1 Pt (×3)", "H*": "H to 3 Pt", "PtF5*": "Pt to 1 Pt; F to 1 Pt (×2)", "HF*": "no bond to the slab"}, "at_the_top": {"bonds_to_the_slab_Å": {"F3–Pt(s)": [2.17], "F7–Pt(s)": [2.16], "H8–Pt(s)": [1.75]}, "own_bonds_Å": {"Pt1–F2": 1.9, "Pt1–F3": 2.01, "Pt1–F4": 1.9, "Pt1–F5": 2.06, "Pt1–F6": 1.9, "Pt1–F7": 2.03, "F5–H8": 1.26}, "bader_charge_e": -0.84, "bader_charges_e": {"Pt1": 1.93, "F2": -0.49, "F3": -0.56, "F4": -0.48, "F5": -0.58, "F6": -0.49, "F7": -0.56, "H8": 0.38}, "work_function_eV": {"clean": 5.95, "with_it": 7.73}, "d_band_centre_of_the_bonded_atoms_when_clean_eV": -2.18, "largest_move_of_a_slab_atom_Å": 0.12, "wavenumbers_cm-1": "653i 29 37 63 72 90 118 177 182 205 213 215 243 277 310 321 423 441 456 616 620 625 726 844"}}, "notes": ["PtF6* is taken as it lands from the gas, with no full bond from its Pt to the slab. A form with one may be much lower, and may be the one in which it lands on another face."], "run_times": ["a search for a fragment's poses with the learned potential PET-MAD (83 atoms): 979 s on 16 vCPUs (Intel Xeon).", "a search for a step's saddles with the learned potential PET-MAD (84 atoms): 3,456 s on 16 vCPUs (AMD EPYC).", "rev-vdW-DF2 search for a saddle and its ends in our DFT code, with the learned potential PET-MAD choosing the steps (84 atoms): 10,035 s on 16 vCPUs (Intel Xeon).", "rev-vdW-DF2 relaxation of a slab in our DFT code (76 atoms): 85 s on 16 vCPUs (Intel Xeon).", "rev-vdW-DF2 single point on a slab in our DFT code, with a search for lower electronic states, 3 runs (76 to 84 atoms): 26 to 501 s each on 16 vCPUs (AMD EPYC).", "r²SCAN+rVV10 single point on a slab in our DFT code, with a search for lower electronic states, 2 runs (76 to 84 atoms): 201 to 345 s each on 16 vCPUs (AMD EPYC).", "optB88-vdW single point on a slab in our DFT code, with a search for lower electronic states, 2 runs (76 to 84 atoms): 79 to 106 s each on 16 vCPUs (AMD EPYC).", "RPBE single point on a slab in our DFT code, with a search for lower electronic states, 2 runs (76 to 84 atoms): 78 to 88 s each on 16 vCPUs (AMD EPYC, Intel Xeon).", "searches for saddles and their ends with a learned potential, and not DFT (84 atoms): 11 s on one shared H100.", "rev-vdW-DF2 force constants of an adsorbate by finite differences in our DFT code, 2 runs (84 atoms): 707 to 1,507 s each on 16 vCPUs (AMD EPYC, Intel Xeon)."]}